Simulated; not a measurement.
{"formula": "Sr6ScGa(BO3)6", "space_group": "R-3", "property": "effective masses", "method": {"name": "r²SCAN without spin–orbit coupling or phonons, as the bare bands' conductivity masses, averaged over each edge's carriers at 300 K", "program": "The DFT code and BoltzTraP2 26.3.1"}, "notes": ["A carrier's mass is the harmonic mean over directions.", "The distance to the next band is the least at one k-point, among the states within 0.1 eV of the edge.", "A density-of-states mass gives the effective density of states at 300 K, and can lie under the conductivity mass where a band isn't parabolic.", "Values are capped at 50 mₑ. A heavier mass is only rough, and the interpolation's noise can make it far too light.", "Coordinates of k are in the reciprocal axes of the conventional cell.", "The remaining notes are on the crystal's structure and ground state.", "The gap in r²SCAN is typically 20 to 30% too narrow, by our tests."], "caution": "Some of these results are doubtful; see the notes after them.", "values": {"electron_mass_mₑ": 45, "electron_masses_by_direction_mₑ": {"in the ab plane": 37, "along c": "over 50"}, "electron_density_of_states_mass_mₑ": 26, "effective_density_of_conduction_states_at_300_K_per_cm3": 3.2e+21, "conduction_bottom_at": "zone-boundary point k = (0.5, 0, 0.5)", "distance_to_the_next_conduction_band_eV": 0.0, "hole_mass_mₑ": 20, "hole_masses_by_direction_mₑ": {"in the ab plane": 17, "along c": 26}, "hole_density_of_states_mass_mₑ": 20, "effective_density_of_valence_states_at_300_K_per_cm3": 2.2e+21, "valence_top_at": "zone-boundary point k = (0.5, 0, 0.5)", "distance_to_the_next_valence_band_eV": 0.0}, "structure": {"cell": {"a": 12.069, "c": 9.051}, "sites": [["Sr", "18f", 0.0404, 0.4721, 0.3053], ["Sc", "3a", 0, 0, 0], ["Ga", "3b", 0, 0, 0.5], ["B", "18f", 0.0559, 0.1883, 0.2367], ["O", "18f", 0.0091, 0.264, 0.188], ["O", "18f", 0.0292, 0.8766, 0.1428], ["O", "18f", 0.0463, 0.157, 0.3853]], "relaxed_in": "r²SCAN", "starting_structure": "a calculated one from the Materials Cloud three-dimensional crystals database, as copied in the data set Massive Atomic Diversity"}, "ground_state": {"method": "r²SCAN", "program": "dft", "energy_above_hull_meV_per_atom": 0, "magnetic_order": "none"}, "notes_on_the_results": {"notes": ["Electrons, whose edge lies at the zone-boundary point k = (0.5, 0, 0.5): 36.8 mₑ in the ab plane and 77 along c, with a harmonic mean of 44.6. Their density-of-states mass, with all bands and valleys, is 25.6 mₑ. At the edge's own wavevector, the next band lies 0.05 eV higher. Among the states within 0.1 eV of the edge, that vertical distance falls to zero.", "HSE06 puts the conduction bottom at Γ, so the electrons' masses may differ from these."], "on_the_method": {"known_error": "We have no test on bands as narrow as its electrons' and holes', whose masses depend strongly on the functional, and whose real carriers often hop as small polarons."}}, "run_times": {"this_property": ["r²SCAN single point with band energies, 4 runs (32 atoms, 3×3×3 k-mesh): from 11 s (bands at 30 k-points) to 31 s (bands at 320 k-points) on 16 vCPUs (AMD EPYC), summing to 88 s.", "BoltzTraP2, band interpolation and Boltzmann transport (32 atoms, 10 bands, 210 irreducible k-points): 3 s on 4 vCPUs (AMD EPYC).", "Together these used 24 vCPU-minutes."]}}